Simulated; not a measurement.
{"formula": "Ca12Co7FeO24", "space_group": "P2", "property": "band gap", "method": {"name": "HSE06, without phonons or spin–orbit coupling", "program": "dft", "known_error": "In our tests on 44 magnetic insulators of 3d metals, HSE06 missed the measured gap, mostly an edge of absorption, by 0.7 eV on average, and was usually too wide."}, "notes": ["Whether the gap is direct is left open, since the calculated cell is nearly 2 copies of a smaller one, whose bands it folds together.", "Excitations within a partly filled d shell can absorb light far below this gap.", "The remaining notes are on the crystal's structure and ground state.", "r²SCAN+U can choose the wrong magnetic order, or give one to a crystal that really has none."], "caution": "The crystal's structure or ground state is in some doubt; see the notes after the results.", "structure": {"cell": {"a": 6.254, "b": 9.066, "c": 8.692, "beta": 93.52}, "sites": [["Ca", "1a", 0, 0, 0], ["Ca", "1b", 0, 0.5006, 0.5], ["Ca", "1c", 0.5, 0.7674, 0], ["Ca", "1d", 0.5, 0.2652, 0.5], ["Ca", "2e", 0.1295, 0.8167, 0.6866], ["Ca", "2e", 0.1312, 0.3162, 0.1881], ["Ca", "2e", 0.3685, 0.9505, 0.3123], ["Ca", "2e", 0.369, 0.4502, 0.8137], ["Co", "1a", 0, 0.6277, 0], ["Co", "1b", 0, 0.1279, 0.5], ["Co", "1c", 0.5, 0.1392, 0], ["Co", "2e", 0.25, 0.1338, 0.7501], ["Co", "2e", 0.249, 0.6341, 0.25], ["Fe", "1d", 0.5, 0.635, 0.5], ["O", "2e", 0.0406, 0.5685, 0.7725], ["O", "2e", 0.0404, 0.0694, 0.2718], ["O", "2e", 0.1591, 0.2975, 0.6248], ["O", "2e", 0.1588, 0.797, 0.1245], ["O", "2e", 0.2168, 0.2327, 0.9417], ["O", "2e", 0.2123, 0.7335, 0.4411], ["O", "2e", 0.2845, 0.5352, 0.0585], ["O", "2e", 0.2833, 0.0353, 0.5584], ["O", "2e", 0.343, 0.4697, 0.3752], ["O", "2e", 0.3411, 0.9702, 0.8753], ["O", "2e", 0.4597, 0.1981, 0.228], ["O", "2e", 0.4599, 0.6997, 0.7245]], "relaxed_in": "r²SCAN+U (U = 2.3 eV on Co and 2.5 eV on Fe)", "starting_structure": "a calculated one from the Materials Project"}, "values": {"band_gap_eV": 2.59, "gap_type": null, "least_direct_gap_eV": null, "sizes_of_the_largest_moments_within_atomic_spheres_μB": {"Fe": 3.98, "Co": 3.02, "O": 0.16}}, "ground_state": {"method": "r²SCAN+U", "program": "dft", "energy_above_hull_meV_per_atom": 21, "band_gap_eV": 1.44, "magnetic_order": "ferrimagnetic", "kind_of_order_is_decided_in_this_method": false}, "notes_on_the_results": {"notes": ["The remaining notes are on the crystal's structure and ground state.", "The magnetic order is undecided, since the lowest states are too close to rank with confidence.", "The gap depends on the order: in r²SCAN+U and on the same k-points, another state, with opposed spins and no net moment, has a gap that is 0.07 eV wider."]}, "run_times": {"this_property": ["HSE06 single point with band energies (44 atoms, 16 k-points, bands at 5 k-points, spin-polarised): 3.6 min on 32 vCPUs (Intel Xeon)."]}}